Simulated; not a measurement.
{"material": "amorphous SiO₂/largely crystalline HfO₂ with an oxide layer of 50% Dy and 50% Po", "family": "dipole layers between amorphous silica and largely crystalline hafnia", "design": {"dopant": "Dy", "codopant": "Po", "share": 50}, "added_cations_1e14_per_cm2": {"Dy": 3.63, "Po": 3.63}, "method": "Learned potentials made this structure. NEP89 quenched the two films, and PET-MAD relaxed them, and then, with every mass set to 25 u, melted the middle of the stack at 5000 K, held it at 3200 K for 4.5 ps, cooled it to 1400 K in 9 ps and then to 100 K, and relaxed it. r²SCAN in our DFT code at 500 eV (PAW, Γ point, dipole correction) then relaxed it for up to 12 steps, towards 0.12 eV/Å. Atoms tagged 0 stayed where the potentials put them, and those tagged 2 moved as one body. The undoped stacks' and crystalline oxides' values were calculated beforehand in our DFT code, with the same PAW files. A threshold shift is the vacuum step of a blank, which is the same stack with a layer of HfO₂, less this stack's. The learned potential is poor for open 4f shells, so it melted Y in place of Dy, and only the DFT relaxation tells the two apart. There Dy is trivalent, with its 4f electrons held in the core, so their levels are left out of the gap.", "check_against_measurements": "This method missed its check: for six elements, differences between mean shifts were 0.32 V off, where 0.25 was allowed and predicting no change gives 0.44. That supports a large change's direction, and not its size. The other quantities are unchecked. Measured with Dy alone, in other stacks: about −0.25 V from a 1 nm cap, of which an unknown share reached the interface (Van Elshocht et al., Journal of Vacuum Science and Technology B 27, 209, 2009). No measured shift was compared for Po.", "limits": "There is no silicon channel, gate metal or fixed charge, and the layer was put at the interface by hand. The potentials have no explicit long-range electrostatics. PET-MAD's energies favour large dipoles more than r²SCAN's do, so it probably exaggerates differences between layers. The slab's free faces can set its gap. The melt's height is fixed by an assumed volume for each oxide, which the added thickness mostly repeats.", "note": "This is one small glass. Its step scatters from glass to glass by 0.6 to 1.2 V, depending on the layer, so only the mean of many is a prediction. A state's shares are as our DFT code divides it among the atoms, and another division would give other shares.", "caution": "Some of these results are doubtful; see the notes after them.", "zero_of_the_shifts": "The blank only adds HfO₂ to HfO₂, which should shift nothing, yet its vacuum step lies 0.26 ± 0.05 V from that of the stack with no layer, for an unknown cause. So the zero of these shifts is unsure by about that much, and those from the blank were mostly more negative than the measured ones.", "threshold_shift_of_all_cells_V": {"mean": -0.681, "standard_error": 0.073, "cells": 126, "mean_from_the_stack_with_no_layer": -0.402}, "r2SCAN": {"vacuum_step_hafnia_less_silica_eV": -0.569, "slab_gap_eV": 3.387, "highest_filled_state_shares": {"O": 0.96, "Si": 0.0, "Hf": 0.04, "Po": 0.0, "Dy": 0.0}, "lowest_empty_state_shares": {"O": 0.46, "Si": 0.03, "Hf": 0.03, "Po": 0.45, "Dy": 0.02}, "threshold_shift_V": -1.337, "largest_force_left_eV_per_angstrom": 0.12, "dopants": {"Dy": {"effective_coordination_number": 5.18, "oxygen_bond_angstrom": 2.238, "share_of_its_oxygens_on_Si": 0.33, "share_of_its_oxygens_on_Hf": 0.67}, "Po": {"effective_coordination_number": 3.56, "oxygen_bond_angstrom": 2.073, "share_of_its_oxygens_on_Si": 0.36, "share_of_its_oxygens_on_Hf": 0.43}}, "Si_O_Si_bridges": 39, "oxygens_on_one_Si": 18, "O_O_bonds": 0}, "structure_from_the_learned_potentials": {"cell_angstrom": [10.5, 10.5, 30.0], "elements": "O O O O O Si O Si O O O O Si O Si O Si O Si O O O O Si O Si Si Si O Si O O O Si O Si Si O Si Si O O Si O O Si O Si O O O O O O O Si Si O O O O Si O O O O O O Si O O Si O Hf O O O O Hf Hf O O Hf O O Hf O O Hf O Hf O O O O O Hf O Hf O O O O O O O Hf O O O Hf Hf Hf O O Hf O Hf Hf O O O Hf Hf Hf O O O O O O Hf Hf Hf O O Hf O O O O O O Hf Po O O O O Dy Po O O Po O O Dy O O Dy O Dy O O O Po", "tags": "0001011101010110011000000001011011100000001011011100110001011111101111011222212112112211212122221211222212212112211212122211112221121112111112121111111111111111111111", "positions_angstrom": [[1.98, 3.914, 8.218], [7.871, 2.614, 8.335], [5.545, 5.747, 6.839], [4.47, 7.653, 10.224], [4.013, 0.08, 6.259], [3.244, 0.163, 12.5], [6.352, 5.392, 10.292], [1.213, 5.619, 11.863], [9.98, 6.447, 5.458], [7.106, 6.689, 18.305], [4.756, 4.007, 8.607], [6.895, 0.829, 12.114], [0.583, 4.335, 8.947], [6.625, 9.195, 10.512], [8.399, 10.016, 18.382], [0.914, 9.46, 9.197], [7.845, 2.907, 6.72], [1.82, 8.277, 16.742], [1.905, 0.102, 9.816], [8.814, 4.104, 6.199], [8.344, 1.584, 5.885], [6.611, 7.559, 8.516], [1.002, 4.284, 5.804], [5.262, 9.753, 6.875], [1.362, 9.98, 6.683], [8.335, 0.04, 6.407], [10.143, 5.045, 6.298], [9.836, 0.682, 11.489], [5.351, 8.254, 6.252], [6.607, 6.645, 16.757], [1.185, 4.364, 17.862], [2.798, 0.661, 8.511], [1.938, 4.718, 13.04], [7.35, 9.802, 11.821], [4.445, 1.2, 12.512], [9.176, 7.733, 6.096], [5.084, 4.227, 7.038], [10.095, 8.07, 7.393], [2.203, 3.553, 6.629], [0.196, 9.522, 7.748], [6.27, 3.27, 6.47], [4.989, 9.603, 8.462], [5.793, 2.024, 12.218], [9.394, 0.018, 7.662], [0.756, 0.873, 10.706], [5.182, 4.276, 10.145], [2.123, 1.965, 6.324], [3.878, 6.602, 11.316], [10.047, 8.057, 14.317], [8.539, 4.0, 10.714], [6.756, 10.362, 6.746], [8.835, 9.25, 5.478], [8.06, 9.294, 19.774], [3.434, 9.332, 13.404], [10.26, 2.956, 9.12], [2.582, 0.539, 6.912], [6.294, 7.138, 6.969], [2.973, 10.19, 10.954], [7.734, 7.048, 6.288], [4.7, 6.638, 12.713], [8.773, 1.504, 10.594], [0.784, 1.217, 14.124], [5.264, 7.61, 16.583], [2.265, 6.873, 11.604], [3.899, 5.042, 10.808], [10.331, 5.324, 7.9], [5.563, 2.851, 10.815], [0.895, 4.988, 10.388], [8.772, 2.787, 9.668], [2.319, 9.686, 18.91], [3.7, 4.014, 6.221], [5.636, 8.494, 9.465], [8.736, 6.935, 20.948], [1.797, 7.363, 23.015], [5.294, 0.68, 24.542], [0.046, 0.993, 22.716], [5.293, 3.487, 24.48], [7.648, 7.055, 15.559], [8.797, 2.113, 23.01], [2.193, 2.964, 19.162], [8.944, 4.615, 20.036], [1.794, 0.68, 24.538], [3.332, 5.821, 20.489], [4.92, 9.482, 19.129], [5.298, 8.74, 24.488], [5.298, 7.364, 23.019], [5.99, 10.188, 15.184], [6.521, 4.07, 19.089], [3.547, 10.029, 24.114], [3.426, 4.569, 16.283], [0.048, 10.031, 24.112], [6.127, 3.066, 13.37], [3.546, 0.994, 22.722], [8.797, 5.928, 24.54], [5.292, 5.926, 24.542], [7.05, 8.772, 22.537], [1.412, 6.34, 17.43], [0.046, 6.246, 22.72], [1.273, 10.426, 17.373], [1.797, 7.073, 20.967], [1.795, 5.927, 24.536], [3.546, 6.247, 22.72], [1.793, 3.487, 24.475], [7.046, 6.248, 22.727], [5.364, 1.126, 20.904], [3.54, 3.517, 22.525], [0.044, 4.776, 24.104], [5.302, 6.503, 20.802], [0.046, 8.767, 22.534], [8.485, 1.784, 20.872], [8.182, 2.988, 19.176], [3.542, 4.777, 24.106], [5.295, 2.112, 23.013], [3.575, 10.125, 16.546], [7.547, 0.964, 18.707], [7.048, 10.03, 24.118], [3.148, 6.715, 18.624], [1.795, 2.112, 23.006], [4.872, 3.924, 17.591], [1.8, 8.738, 24.484], [8.795, 3.488, 24.479], [0.041, 3.518, 22.522], [0.04, 3.689, 16.317], [3.762, 8.49, 17.894], [0.02, 5.933, 20.486], [10.248, 6.007, 12.444], [7.044, 3.521, 22.527], [7.046, 0.998, 22.728], [8.798, 8.739, 24.492], [9.938, 10.165, 17.995], [3.986, 2.053, 18.231], [7.044, 4.778, 24.111], [7.175, 5.945, 20.105], [7.141, 0.285, 20.735], [8.951, 3.175, 17.397], [8.801, 0.681, 24.539], [9.227, 6.273, 14.412], [3.817, 4.276, 19.279], [8.319, 1.305, 15.385], [1.207, 1.84, 17.751], [6.198, 5.074, 16.416], [3.555, 8.77, 22.532], [8.99, 9.774, 11.605], [8.798, 7.366, 23.02], [8.177, 5.94, 11.123], [0.377, 5.798, 15.788], [3.166, 6.85, 14.805], [2.097, 1.759, 20.724], [0.099, 6.786, 18.733], [1.58, 8.432, 14.549], [3.661, 5.009, 14.222], [9.115, 4.31, 14.956], [1.599, 4.589, 20.422], [5.289, 0.616, 17.178], [6.956, 8.874, 13.082], [7.612, 9.391, 17.117], [7.308, 3.208, 15.13], [10.036, 1.129, 13.046], [7.693, 5.824, 13.022], [5.131, 8.256, 14.281], [0.846, 10.492, 15.233], [3.478, 10.495, 20.605], [0.876, 2.586, 14.922], [2.04, 0.996, 13.147], [5.632, 2.499, 16.358], [8.05, 9.863, 15.115]]}, "structure_after_r2SCAN": {"cell_angstrom": [10.5, 10.5, 30.0], "elements": "O O O O O Si O Si O O O O Si O Si O Si O Si O O O O Si O Si Si Si O Si O O O Si O Si Si O Si Si O O Si O O Si O Si O O O O O O O Si Si O O O O Si O O O O O O Si O O Si O Hf O O O O Hf Hf O O Hf O O Hf O O Hf O Hf O O O O O Hf O Hf O O O O O O O Hf O O O Hf Hf Hf O O Hf O Hf Hf O O O Hf Hf Hf O O O O O O Hf Hf Hf O O Hf O O O O O O Hf Po O O O O Dy Po O O Po O O Dy O O Dy O Dy O O O Po", "tags": "0001011101010110011000000001011011100000001011011100110001011111101111011222212112112211212122221211222212212112211212122211112221121112111112121111111111111111111111", "positions_angstrom": [[1.98, 3.914, 8.218], [7.871, 2.614, 8.335], [5.545, 5.747, 6.839], [4.392, 7.617, 10.102], [4.013, 0.08, 6.259], [3.187, 0.217, 12.474], [6.374, 5.395, 10.186], [1.169, 5.664, 11.84], [9.98, 6.447, 5.458], [6.873, 6.718, 18.165], [4.756, 4.007, 8.607], [6.872, 0.823, 12.051], [0.583, 4.335, 8.947], [6.563, 9.111, 10.546], [8.189, 10.096, 18.241], [0.914, 9.46, 9.197], [7.845, 2.907, 6.72], [1.585, 8.384, 16.586], [1.892, 0.114, 9.8], [8.814, 4.104, 6.199], [8.344, 1.584, 5.885], [6.611, 7.559, 8.516], [1.002, 4.284, 5.804], [5.262, 9.753, 6.875], [1.362, 9.98, 6.683], [8.335, 0.04, 6.407], [10.143, 5.045, 6.298], [9.782, 0.647, 11.393], [5.351, 8.254, 6.252], [6.376, 6.703, 16.626], [0.952, 4.502, 17.679], [2.798, 0.661, 8.511], [1.87, 4.736, 12.997], [7.318, 9.789, 11.8], [4.428, 1.202, 12.491], [9.176, 7.733, 6.096], [5.084, 4.227, 7.038], [10.095, 8.07, 7.393], [2.203, 3.553, 6.629], [0.196, 9.522, 7.748], [6.27, 3.27, 6.47], [4.989, 9.603, 8.462], [5.777, 2.023, 12.184], [9.394, 0.018, 7.662], [0.715, 0.879, 10.647], [5.192, 4.283, 10.137], [2.123, 1.965, 6.324], [3.858, 6.628, 11.281], [9.843, 8.185, 14.242], [8.537, 3.979, 10.736], [6.756, 10.362, 6.746], [8.835, 9.25, 5.478], [7.892, 9.444, 19.665], [3.296, 9.385, 13.378], [10.26, 2.956, 9.12], [2.582, 0.539, 6.912], [6.294, 7.138, 6.969], [2.956, 10.213, 10.931], [7.734, 7.048, 6.288], [4.686, 6.775, 12.644], [8.721, 1.462, 10.507], [0.699, 1.276, 13.985], [5.07, 7.718, 16.476], [2.243, 6.887, 11.555], [3.93, 5.046, 10.838], [10.331, 5.324, 7.9], [5.57, 2.849, 10.781], [0.855, 5.003, 10.377], [8.769, 2.79, 9.66], [2.091, 9.805, 18.713], [3.7, 4.014, 6.221], [5.6, 8.47, 9.448], [8.425, 7.029, 20.725], [1.485, 7.562, 22.772], [4.982, 0.879, 24.3], [-0.266, 1.192, 22.474], [4.982, 3.686, 24.238], [7.419, 7.084, 15.419], [8.486, 2.312, 22.767], [1.922, 3.08, 18.936], [8.671, 4.681, 19.858], [1.482, 0.879, 24.295], [3.02, 5.905, 20.303], [4.705, 9.589, 18.967], [4.986, 8.939, 24.246], [4.986, 7.563, 22.777], [5.869, 10.276, 15.084], [6.246, 4.114, 18.909], [3.236, 10.228, 23.872], [3.164, 4.452, 16.08], [-0.264, 10.23, 23.87], [6.086, 3.075, 13.326], [3.234, 1.193, 22.48], [8.485, 6.126, 24.297], [4.98, 6.125, 24.3], [6.739, 8.971, 22.295], [1.095, 6.485, 17.303], [-0.266, 6.445, 22.478], [1.046, 10.539, 17.184], [1.491, 7.185, 20.727], [1.483, 6.126, 24.293], [3.234, 6.446, 22.477], [1.481, 3.686, 24.233], [6.734, 6.447, 22.485], [5.082, 1.306, 20.662], [3.228, 3.716, 22.283], [-0.268, 4.975, 23.862], [4.995, 6.59, 20.576], [-0.266, 8.966, 22.292], [8.192, 1.913, 20.646], [7.931, 3.087, 18.96], [3.231, 4.976, 23.864], [4.983, 2.311, 22.771], [3.409, 10.171, 16.364], [7.298, 1.042, 18.482], [6.736, 10.229, 23.876], [2.862, 6.801, 18.42], [1.483, 2.311, 22.764], [4.639, 3.938, 17.456], [1.488, 8.937, 24.241], [8.483, 3.687, 24.236], [-0.27, 3.717, 22.279], [-0.115, 3.767, 16.13], [3.522, 8.582, 17.748], [-0.288, 6.03, 20.316], [10.215, 6.135, 12.373], [6.733, 3.72, 22.285], [6.735, 1.197, 22.486], [8.486, 8.938, 24.249], [9.708, 10.277, 17.782], [3.708, 2.076, 18.067], [6.733, 4.976, 23.869], [6.881, 5.984, 19.975], [6.841, 0.402, 20.548], [8.733, 3.314, 17.188], [8.489, 0.88, 24.297], [9.056, 6.381, 14.271], [3.555, 4.357, 19.097], [8.219, 1.367, 15.271], [0.941, 1.977, 17.482], [5.882, 5.166, 16.247], [3.243, 8.969, 22.29], [8.947, 9.729, 11.503], [8.486, 7.565, 22.777], [8.183, 5.942, 10.954], [0.231, 5.917, 15.579], [3.06, 6.893, 14.724], [1.772, 1.895, 20.496], [-0.268, 6.88, 18.549], [1.429, 8.432, 14.429], [3.561, 5.054, 14.171], [8.968, 4.414, 14.779], [1.304, 4.691, 20.2], [5.109, 0.633, 17.05], [6.935, 8.924, 13.1], [7.394, 9.421, 17.011], [7.211, 3.259, 15.114], [9.949, 1.113, 12.937], [7.607, 5.953, 12.799], [5.022, 8.328, 14.225], [0.742, 10.544, 15.07], [3.206, 10.696, 20.388], [0.726, 2.667, 14.736], [1.987, 1.112, 13.035], [5.508, 2.526, 16.303], [7.927, 9.93, 15.042]]}, "notes_on_the_results": {"known_limit": "Where our DFT code holds a lanthanide's 4f shell in the core, it uses pslibrary's PAW files with an added f projector. That projector was set by agreement with VASP, so a repeat in VASP isn't wholly independent. "}, "run_times": ["melt and quench of 2 cells with the learned potential PET-MAD, 64 runs (166 atoms): 2,064 to 7,037 s each on 4 vCPUs (AMD EPYC, Intel Xeon).", "r²SCAN relaxation in our DFT code, 128 runs (166 atoms): 518 to 2,985 s each on 16 vCPUs (AMD EPYC, Intel Xeon).", "HSE06 single point in our DFT code, 4 runs (166 atoms): 875 to 1,582 s each on 16 vCPUs (AMD EPYC, Intel Xeon)."]}